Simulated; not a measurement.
{"formula": "Ba2InSbTe5", "space_group": "Pnma", "property": "effective masses", "method": {"name": "r²SCAN+rVV10 without spin–orbit coupling or phonons, as the bare bands' conductivity masses, averaged over each edge's carriers at 300 K", "program": "The DFT code and BoltzTraP2 26.3.1", "known_error": "In our tests against HSE06 with spin–orbit coupling, r²SCAN's mean masses were 8% off for the electrons of 12 semiconductors and 13% off for the holes of nine, which were mostly too light."}, "notes": ["A carrier's mass is the harmonic mean over directions.", "The distance to the next band is the least at one k-point, among the states within 0.1 eV of the edge.", "Spin–orbit coupling on its heavy atoms can change the masses markedly.", "Coordinates of k are in the reciprocal axes of the conventional cell.", "The remaining notes are on the crystal's structure and ground state.", "Without spin–orbit coupling, a narrow gap in r²SCAN+rVV10 of a compound of Sb, Te, Hg or Tl can be too wide as well as too narrow."], "structure": {"cell": {"a": 13.925, "b": 4.596, "c": 20.345}, "sites": [["Ba", "4c", 0.0509, 0.25, 0.1337], ["Ba", "4c", 0.4268, 0.25, 0.1251], ["In", "4c", 0.3228, 0.25, 0.8178], ["Sb", "4c", 0.2683, 0.25, 0.4655], ["Te", "4c", 0.092, 0.25, 0.9628], ["Te", "4c", 0.2595, 0.25, 0.6055], ["Te", "4c", 0.2904, 0.25, 0.2936], ["Te", "4c", 0.3965, 0.25, 0.9487], ["Te", "4c", 0.4992, 0.25, 0.7554]], "relaxed_in": "r²SCAN+rVV10", "starting_structure": "a measured one from the Crystallography Open Database"}, "values": {"electron_mass_mₑ": 0.23, "electron_masses_by_direction_mₑ": {"along b": 0.13, "along a": 0.29, "along c": 0.47}, "electron_density_of_states_mass_mₑ": 0.24, "effective_density_of_conduction_states_at_300_K_per_cm3": 2.9e+18, "conduction_bottom_at": "Γ", "distance_to_the_next_conduction_band_eV": 0.14, "hole_mass_mₑ": 0.58, "hole_masses_by_direction_mₑ": {"along b": 0.32, "along a": 0.57, "along c": 5.1}, "hole_density_of_states_mass_mₑ": 1.5, "effective_density_of_valence_states_at_300_K_per_cm3": 4.6e+19, "valence_top_at": "near k = (0, 0.26, 0)", "distance_to_the_next_valence_band_eV": 0.0}, "ground_state": {"method": "r²SCAN+rVV10", "program": "dft", "energy_above_hull_meV_per_atom": 0, "magnetic_order": "none"}, "run_times": {"this_property": ["r²SCAN+rVV10 single point with band energies, 7 runs (36 atoms, 20 k-points): from 25 s (bands at 1 k-point) to 8.2 min (bands at 320 k-points) on 16 vCPUs (AMD EPYC), summing to 27 min.", "BoltzTraP2, band interpolation and Boltzmann transport (36 atoms, 10 bands, 590 irreducible k-points): 4 s on 4 vCPUs (AMD EPYC).", "Together these used 7.2 vCPU-hours."]}}